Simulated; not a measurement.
{"formula": "CaV4O6", "space_group": "P2_1/m", "property": "quasiparticle band gap", "method": {"name": "G₀W₀ from r²SCAN, without phonons or spin–orbit coupling", "program": "VASP 6.6.1", "known_error": "In our tests on 16 magnetic insulators of 3d metals, G₀W₀ from r²SCAN missed the measured gap, mostly an optical one, by 0.35 eV on average and by 1.1 at worst, and was usually too narrow, but in one more, which r²SCAN leaves nearly without a gap, it was 2.3 eV too narrow."}, "notes": ["The remaining notes are on the crystal's structure and ground state.", "In our tests on oxides, the gap in r²SCAN with a U missed measured ones by 0.5 eV on average, and was about as often too wide as too narrow.", "r²SCAN+U can choose the wrong magnetic order, or give one to a crystal that really has none.", "With a U, an order of the d orbitals can distort a crystal far more than it really does."], "values": {"band_gap_eV": null}, "structure": {"cell": {"a": 3.039, "b": 15.339, "c": 5.14, "beta": 106.02}, "sites": [["Ca", "2e", 0.1485, 0.25, 0.3141], ["V", "4f", 0.0978, 0.6344, 0.1856], ["V", "4f", 0.3774, 0.5425, 0.7165], ["O", "2a", 0, 0, 0], ["O", "2e", 0.8133, 0.25, 0.6637], ["O", "4f", 0.2633, 0.0825, 0.5481], ["O", "4f", 0.4629, 0.6551, 0.9112]], "relaxed_in": "r²SCAN+U (U = 1 eV on V)", "starting_structure": "a calculated one from the Materials Project"}, "ground_state": {"method": "r²SCAN+U", "program": "our DFT code", "energy_above_hull_meV_per_atom": 17, "band_gap_eV": 0.11, "magnetic_order": "antiferromagnetic"}, "notes_on_the_results": {"notes": ["G₀W₀ gives no result, since VASP's run in r²SCAN ended with no gap, and so would screen the crystal as a metal.", "The remaining notes are on the crystal's structure and ground state.", "The crystal's relaxation began in space group Cmcm with 22 atoms in the primitive cell, and didn't keep that symmetry."]}, "run_times": {"this_property": ["VASP, ground state for G₀W₀, unfinished (44 atoms, 16 k-points): 13 min on 32 vCPUs (Intel Xeon)."]}}